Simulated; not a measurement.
{"material": "amorphous Ta₀.₈Zn₀.₂O₂.₂ on GaN", "family": "amorphous insulators on GaN and silicon carbide", "design": {"channel": "GaN", "host": "Ta", "guest": "Zn", "share": 0.2, "nitrogen": 0}, "what": "one periodic stack of amorphous Ta₀.₈Zn₀.₂O₂.₂ and GaN(0001), with two interfaces", "formula": "Ga120Ta28Zn7H18N120O86", "method": "Quenched from the melt with the learned potential PET-MAD, and partly relaxed in r²SCAN with the channel's inner planes held. The barriers use this stack's line-up, HSE06 edges for the channel, and dielectric-dependent PBE0 edges for the vibrating glass. The channel is two mirrored halves, whose backs are capped with hydrogen and face each other across a gap.", "check_against_measurements": {"summary": "Barriers for holes were compared with 18 photoemission values from three groups, mostly of simple oxides on GaN. A change of insulator within one group's values was 0.63 eV off, against 1.03 eV for predicting no change, but among the metal oxides alone it was hardly better than predicting no change. Barriers for electrons failed the same check (1.6 eV off, no better than no change), and oxynitrides, the interface's own dipole and the other properties are unchecked.", "properties": {"barrier for holes": {"bar": "missed, with an error in a change of 0.63 eV, where 0.5 was allowed and predicting no change gives 1.03", "least_change_taken_as_resolved": "0.65 eV"}}, "failed": {"barrier for electrons": "an error in a change of 1.63 eV, against a bar of 0.50 and 1.60 for predicting no change"}}, "known_limit": "Against 12 measured cases on GaN and SiC, ten of this method's conduction edges were within about 0.8 eV, as often high as low. MgO's was about 3 eV too low, and that of an oxide of Al and Ti 1.5 eV too high. So a change in the barrier for electrons between insulators was no better than predicting none.", "caveats": ["By our own rule, a cell is partly crystallised if its cations' strongest Bragg peak is over half a perfect crystal's. Glassy ones have 0.15 to 0.4 of it, and some lie between.", "The hybrid's gaps of these glasses can miss those of real films by about 2 eV either way. Silica's is 9.9 eV against a measured 8.9 (Afanas'ev and Stesmans, 2000), and MgO's barriers on GaN are 2.3 eV for holes and 0.1 for electrons, against a measured 1.2 and 2.8 (Supardan and colleagues, 2019)."], "against_photoemission": "This very pair wasn't compared. In the check's Ta₂O₅ on GaN, the insulator's conduction edge over the channel's valence edge is 0.78 eV above one group's measured value, and the barrier for holes is 0.44 eV above one group's measured value. This design may miss by another amount.", "quench_ps": 13.8, "partly_crystallised": false, "strongest_bragg_peak_of_the_cations": 0.36, "barriers_ev": {"electrons": 1.231, "holes": 1.271}, "r2scan_gap_at_one_k_point_ev": 2.424, "largest_force_left_ev_angstrom": 0.321, "structure_from_learned_potential": {"lattice_angstrom": [[9.567, 5.524, 0.0], [-9.567, 5.524, 0.0], [0.0, 0.0, 46.673]], "sites_fractional": [["Ga", 0.9949, 0.5037, 0.601], ["Ga", 0.1673, 0.8452, 0.6025], ["Ga", 0.9989, 0.0057, 0.5988], ["Ga", 0.1679, 0.3401, 0.5988], ["Ga", 0.3341, 0.6741, 0.6022], ["Ga", 0.3315, 0.1723, 0.601], ["Ga", 0.5002, 0.505, 0.6006], ["Ga", 0.6697, 0.8364, 0.5992], ["Ga", 0.5036, 0.0012, 0.6017], ["Ga", 0.6602, 0.3357, 0.6027], ["Ga", 0.8299, 0.671, 0.6014], ["Ga", 0.8357, 0.1712, 0.6035], ["N", 0.1661, 0.6748, 0.5891], ["N", 0.3388, 0.0066, 0.5882], ["N", 0.1684, 0.1732, 0.586], ["N", 0.3341, 0.5081, 0.5876], ["N", 0.5005, 0.8347, 0.5872], ["N", 0.4978, 0.3366, 0.5871], ["N", 0.6655, 0.6681, 0.586], ["N", 0.832, 0.0068, 0.5866], ["N", 0.6686, 0.1715, 0.5896], ["N", 0.8277, 0.5018, 0.5879], ["N", 0.998, 0.8365, 0.5877], ["N", 0.9983, 0.3377, 0.5873], ["Ga", 0.1668, 0.668, 0.5464], ["Ga", 0.3343, 0.0009, 0.546], ["Ga", 0.1676, 0.1676, 0.5448], ["Ga", 0.334, 0.5016, 0.5455], ["Ga", 0.4998, 0.8332, 0.5455], ["Ga", 0.5, 0.3336, 0.5457], ["Ga", 0.6668, 0.6665, 0.545], ["Ga", 0.8331, 0.0015, 0.5452], ["Ga", 0.6675, 0.1677, 0.5466], ["Ga", 0.8321, 0.5, 0.546], ["Ga", 0.9997, 0.8331, 0.5457], ["Ga", 0.9989, 0.3333, 0.5456], ["N", 0.0, 0.5, 0.5318], ["N", 0.1667, 0.8333, 0.5318], ["N", 0.0, 0.0, 0.5318], ["N", 0.1667, 0.3333, 0.5318], ["N", 0.3333, 0.6667, 0.5318], ["N", 0.3333, 0.1667, 0.5318], ["N", 0.5, 0.5, 0.5318], ["N", 0.6667, 0.8333, 0.5318], ["N", 0.5, 0.0, 0.5318], ["N", 0.6667, 0.3333, 0.5318], ["N", 0.8333, 0.6667, 0.5318], ["N", 0.8333, 0.1667, 0.5318], ["Ga", 0.0, 0.5, 0.4899], ["Ga", 0.1667, 0.8333, 0.4899], ["Ga", 0.0, 0.0, 0.4899], ["Ga", 0.1667, 0.3333, 0.4899], ["Ga", 0.3333, 0.6667, 0.4899], ["Ga", 0.3333, 0.1667, 0.4899], ["Ga", 0.5, 0.5, 0.4899], ["Ga", 0.6667, 0.8333, 0.4899], ["Ga", 0.5, 0.0, 0.4899], ["Ga", 0.6667, 0.3333, 0.4899], ["Ga", 0.8333, 0.6667, 0.4899], ["Ga", 0.8333, 0.1667, 0.4899], ["N", 0.1667, 0.6667, 0.4761], ["N", 0.3333, 1.0, 0.4761], ["N", 0.1667, 0.1667, 0.4761], ["N", 0.3333, 0.5, 0.4761], ["N", 0.5, 0.8333, 0.4761], ["N", 0.5, 0.3333, 0.4761], ["N", 0.6667, 0.6667, 0.4761], ["N", 0.8333, 1.0, 0.4761], ["N", 0.6667, 0.1667, 0.4761], ["N", 0.8333, 0.5, 0.4761], ["N", 0.0, 0.8333, 0.4761], ["N", 1.0, 0.3333, 0.4761], ["Ga", 0.1667, 0.6667, 0.4342], ["Ga", 0.3333, 1.0, 0.4342], ["Ga", 0.1667, 0.1667, 0.4342], ["Ga", 0.3333, 0.5, 0.4342], ["Ga", 0.5, 0.8333, 0.4342], ["Ga", 0.5, 0.3333, 0.4342], ["Ga", 0.6667, 0.6667, 0.4342], ["Ga", 0.8333, 1.0, 0.4342], ["Ga", 0.6667, 0.1667, 0.4342], ["Ga", 0.8333, 0.5, 0.4342], ["Ga", 0.0, 0.8333, 0.4342], ["Ga", 1.0, 0.3333, 0.4342], ["N", 0.0, 0.5, 0.4205], ["N", 0.1667, 0.8333, 0.4205], ["N", 0.0, 0.0, 0.4205], ["N", 0.1667, 0.3333, 0.4205], ["N", 0.3333, 0.6667, 0.4205], ["N", 0.3333, 0.1667, 0.4205], ["N", 0.5, 0.5, 0.4205], ["N", 0.6667, 0.8333, 0.4205], ["N", 0.5, 0.0, 0.4205], ["N", 0.6667, 0.3333, 0.4205], ["N", 0.8333, 0.6667, 0.4205], ["N", 0.8333, 0.1667, 0.4205], ["Ga", 0.0, 0.5, 0.3786], ["Ga", 0.1667, 0.8333, 0.3786], ["Ga", 0.0, 0.0, 0.3786], ["Ga", 0.1667, 0.3333, 0.3786], ["Ga", 0.3333, 0.6667, 0.3786], ["Ga", 0.3333, 0.1667, 0.3786], ["Ga", 0.5, 0.5, 0.3786], ["Ga", 0.6667, 0.8333, 0.3786], ["Ga", 0.5, 0.0, 0.3786], ["Ga", 0.6667, 0.3333, 0.3786], ["Ga", 0.8333, 0.6667, 0.3786], ["Ga", 0.8333, 0.1667, 0.3786], ["N", 0.1667, 0.6667, 0.3649], ["N", 0.3333, 1.0, 0.3649], ["N", 0.1667, 0.1667, 0.3649], ["N", 0.3333, 0.5, 0.3649], ["N", 0.5, 0.8333, 0.3649], ["N", 0.5, 0.3333, 0.3649], ["N", 0.6667, 0.6667, 0.3649], ["N", 0.8333, 1.0, 0.3649], ["N", 0.6667, 0.1667, 0.3649], ["N", 0.8333, 0.5, 0.3649], ["N", 0.0, 0.8333, 0.3649], ["N", 1.0, 0.3333, 0.3649], ["H", 0.3333, 1.0, 0.343], ["H", 0.1667, 0.1667, 0.343], ["H", 0.3333, 0.5, 0.343], ["H", 0.5, 0.8333, 0.343], ["H", 0.6667, 0.6667, 0.343], ["H", 0.6667, 0.1667, 0.343], ["H", 0.8333, 0.5, 0.343], ["H", 0.0, 0.8333, 0.343], ["H", 1.0, 0.3333, 0.343], ["Ga", 0.9968, 0.5053, 0.0011], ["Ga", 0.1684, 0.8349, 0.0013], ["Ga", 0.9987, 0.0045, 0.0004], ["Ga", 0.1586, 0.3317, 0.999], ["Ga", 0.3322, 0.6681, 1.0], ["Ga", 0.3279, 0.1652, 0.9997], ["Ga", 0.5007, 0.4996, 0.9995], ["Ga", 0.6665, 0.8351, 0.0002], ["Ga", 0.4983, 0.0001, 0.0034], ["Ga", 0.6698, 0.3346, 0.9986], ["Ga", 0.8309, 0.6721, 0.9998], ["Ga", 0.828, 0.1638, 0.0012], ["N", 0.1668, 0.668, 0.0143], ["N", 0.3322, 0.002, 0.0149], ["N", 0.1641, 0.1704, 0.0142], ["N", 0.33, 0.4984, 0.0116], ["N", 0.4988, 0.8322, 0.0143], ["N", 0.4993, 0.3305, 0.0123], ["N", 0.6622, 0.6665, 0.0142], ["N", 0.8331, 0.0004, 0.0148], ["N", 0.6646, 0.1681, 0.0145], ["N", 0.8287, 0.504, 0.0138], ["N", 0.0019, 0.8376, 0.0135], ["N", 0.9944, 0.336, 0.0137], ["Ga", 0.1669, 0.6669, 0.0559], ["Ga", 0.3329, 0.0006, 0.0562], ["Ga", 0.1663, 0.1672, 0.0556], ["Ga", 0.333, 0.4995, 0.0547], ["Ga", 0.5003, 0.8327, 0.0559], ["Ga", 0.5003, 0.3326, 0.0547], ["Ga", 0.6662, 0.6666, 0.0555], ["Ga", 0.8335, 0.9998, 0.056], ["Ga", 0.667, 0.1677, 0.0559], ["Ga", 0.8322, 0.5005, 0.0554], ["Ga", 0.0001, 0.8339, 0.0554], ["Ga", 0.9995, 0.3337, 0.0554], ["N", 0.0, 0.5, 0.0694], ["N", 0.1667, 0.8333, 0.0694], ["N", 0.0, 0.0, 0.0694], ["N", 0.1667, 0.3333, 0.0694], ["N", 0.3333, 0.6667, 0.0694], ["N", 0.3333, 0.1667, 0.0694], ["N", 0.5, 0.5, 0.0694], ["N", 0.6667, 0.8333, 0.0694], ["N", 0.5, 0.0, 0.0694], ["N", 0.6667, 0.3333, 0.0694], ["N", 0.8333, 0.6667, 0.0694], ["N", 0.8333, 0.1667, 0.0694], ["Ga", 0.0, 0.5, 0.1113], ["Ga", 0.1667, 0.8333, 0.1113], ["Ga", 0.0, 0.0, 0.1113], ["Ga", 0.1667, 0.3333, 0.1113], ["Ga", 0.3333, 0.6667, 0.1113], ["Ga", 0.3333, 0.1667, 0.1113], ["Ga", 0.5, 0.5, 0.1113], ["Ga", 0.6667, 0.8333, 0.1113], ["Ga", 0.5, 0.0, 0.1113], ["Ga", 0.6667, 0.3333, 0.1113], ["Ga", 0.8333, 0.6667, 0.1113], ["Ga", 0.8333, 0.1667, 0.1113], ["N", 0.1667, 0.6667, 0.125], ["N", 0.3333, 1.0, 0.125], ["N", 0.1667, 0.1667, 0.125], ["N", 0.3333, 0.5, 0.125], ["N", 0.5, 0.8333, 0.125], ["N", 0.5, 0.3333, 0.125], ["N", 0.6667, 0.6667, 0.125], ["N", 0.8333, 1.0, 0.125], ["N", 0.6667, 0.1667, 0.125], ["N", 0.8333, 0.5, 0.125], ["N", 0.0, 0.8333, 0.125], ["N", 1.0, 0.3333, 0.125], ["Ga", 0.1667, 0.6667, 0.1669], ["Ga", 0.3333, 1.0, 0.1669], ["Ga", 0.1667, 0.1667, 0.1669], ["Ga", 0.3333, 0.5, 0.1669], ["Ga", 0.5, 0.8333, 0.1669], ["Ga", 0.5, 0.3333, 0.1669], ["Ga", 0.6667, 0.6667, 0.1669], ["Ga", 0.8333, 1.0, 0.1669], ["Ga", 0.6667, 0.1667, 0.1669], ["Ga", 0.8333, 0.5, 0.1669], ["Ga", 0.0, 0.8333, 0.1669], ["Ga", 1.0, 0.3333, 0.1669], ["N", 0.0, 0.5, 0.1807], ["N", 0.1667, 0.8333, 0.1807], ["N", 0.0, 0.0, 0.1807], ["N", 0.1667, 0.3333, 0.1807], ["N", 0.3333, 0.6667, 0.1807], ["N", 0.3333, 0.1667, 0.1807], ["N", 0.5, 0.5, 0.1807], ["N", 0.6667, 0.8333, 0.1807], ["N", 0.5, 0.0, 0.1807], ["N", 0.6667, 0.3333, 0.1807], ["N", 0.8333, 0.6667, 0.1807], ["N", 0.8333, 0.1667, 0.1807], ["Ga", 0.0, 0.5, 0.2226], ["Ga", 0.1667, 0.8333, 0.2226], ["Ga", 0.0, 0.0, 0.2226], ["Ga", 0.1667, 0.3333, 0.2226], ["Ga", 0.3333, 0.6667, 0.2226], ["Ga", 0.3333, 0.1667, 0.2226], ["Ga", 0.5, 0.5, 0.2226], ["Ga", 0.6667, 0.8333, 0.2226], ["Ga", 0.5, 0.0, 0.2226], ["Ga", 0.6667, 0.3333, 0.2226], ["Ga", 0.8333, 0.6667, 0.2226], ["Ga", 0.8333, 0.1667, 0.2226], ["N", 0.1667, 0.6667, 0.2363], ["N", 0.3333, 1.0, 0.2363], ["N", 0.1667, 0.1667, 0.2363], ["N", 0.3333, 0.5, 0.2363], ["N", 0.5, 0.8333, 0.2363], ["N", 0.5, 0.3333, 0.2363], ["N", 0.6667, 0.6667, 0.2363], ["N", 0.8333, 1.0, 0.2363], ["N", 0.6667, 0.1667, 0.2363], ["N", 0.8333, 0.5, 0.2363], ["N", 0.0, 0.8333, 0.2363], ["N", 1.0, 0.3333, 0.2363], ["H", 0.3333, 1.0, 0.2582], ["H", 0.1667, 0.1667, 0.2582], ["H", 0.3333, 0.5, 0.2582], ["H", 0.5, 0.8333, 0.2582], ["H", 0.6667, 0.6667, 0.2582], ["H", 0.6667, 0.1667, 0.2582], ["H", 0.8333, 0.5, 0.2582], ["H", 0.0, 0.8333, 0.2582], ["H", 1.0, 0.3333, 0.2582], ["Ta", 0.9506, 0.0876, 0.8718], ["Zn", 0.8219, 0.5006, 0.6558], ["O", 0.3819, 0.2614, 0.8588], ["O", 0.1185, 0.1, 0.6834], ["O", 0.9166, 0.8385, 0.7495], ["O", 0.9973, 0.012, 0.959], ["O", 0.8434, 0.0054, 0.912], ["O", 0.9033, 0.4538, 0.7499], ["O", 0.8034, 0.1279, 0.9624], ["O", 0.8753, 0.2918, 0.9201], ["O", 0.8327, 0.7133, 0.9621], ["Ta", 0.1425, 0.9749, 0.9398], ["O", 0.4982, 0.6399, 0.7558], ["Zn", 0.9961, 0.4104, 0.7165], ["O", 0.1038, 0.1122, 0.8493], ["O", 0.6829, 0.845, 0.9615], ["Zn", 0.7059, 0.7462, 0.7646], ["O", 0.5051, 0.5052, 0.64], ["O", 0.9143, 0.3697, 0.8065], ["O", 0.7126, 0.3287, 0.9598], ["O", 0.5999, 0.1381, 0.8155], ["O", 0.7781, 0.4019, 0.847], ["Ta", 0.3494, 0.6679, 0.7573], ["O", 0.3286, 0.6863, 0.6429], ["O", 0.6939, 0.8522, 0.7967], ["Ta", 0.6871, 0.7434, 0.8327], ["O", 0.5698, 0.9813, 0.6993], ["Ta", 0.1399, 0.6998, 0.8796], ["O", 0.3962, 0.3581, 0.7454], ["O", 0.9374, 0.2378, 0.8575], ["O", 0.3169, 0.7231, 0.8693], ["O", 0.6202, 0.5954, 0.8021], ["Ta", 0.6109, 0.9773, 0.7997], ["O", 0.9488, 0.6573, 0.7116], ["O", 0.0684, 0.297, 0.6964], ["Ta", 0.2566, 0.2852, 0.8334], ["O", 0.7553, 0.5156, 0.9174], ["O", 0.4965, 0.0635, 0.9101], ["Ta", 0.2383, 0.3229, 0.7228], ["O", 0.0228, 0.5576, 0.9036], ["O", 0.4513, 0.8445, 0.7766], ["O", 0.5192, 0.4907, 0.9606], ["O", 0.3019, 0.8761, 0.6817], ["O", 0.3837, 0.3373, 0.8035], ["O", 0.6695, 0.6931, 0.9117], ["O", 0.6721, 0.1014, 0.8699], ["Ta", 0.9035, 0.5883, 0.8341], ["O", 0.6398, 0.3455, 0.6427], ["O", 0.2312, 0.0784, 0.9059], ["O", 0.8659, 0.1826, 0.6438], ["O", 0.2318, 0.8334, 0.9102], ["Zn", 0.1533, 0.5291, 0.6565], ["O", 0.5218, 0.9651, 0.6405], ["Ta", 0.5582, 0.4975, 0.9222], ["O", 0.1358, 0.9189, 0.7068], ["Zn", 0.3705, 0.5809, 0.8767], ["Zn", 0.6491, 0.1473, 0.9407], ["O", 0.9825, 0.5043, 0.6402], ["O", 0.8483, 0.0311, 0.7204], ["O", 0.813, 0.6614, 0.6411], ["Zn", 0.7689, 0.3061, 0.7745], ["O", 0.4035, 0.4844, 0.9054], ["O", 0.7835, 0.6521, 0.8459], ["O", 0.6158, 0.3363, 0.7792], ["Ta", 0.5351, 0.4409, 0.7754], ["O", 0.193, 0.8565, 0.9611], ["O", 0.3501, 0.3768, 0.6893], ["O", 0.2758, 0.1298, 0.9621], ["O", 0.6991, 0.8237, 0.6371], ["O", 0.3314, 0.6992, 0.9605], ["O", 0.6834, 0.1059, 0.7615], ["O", 0.0393, 0.756, 0.8567], ["O", 0.9879, 0.5446, 0.9631], ["O", 0.9818, 0.8583, 0.9174], ["O", 0.1114, 0.5758, 0.6935], ["O", 0.0675, 0.5547, 0.8452], ["Ta", 0.6954, 0.71, 0.667], ["O", 0.5427, 0.7349, 0.6818], ["Ta", 0.9618, 0.1885, 0.9356], ["O", 0.8446, 0.836, 0.6901], ["O", 0.1183, 0.2848, 0.8059], ["Ta", 0.3742, 0.8509, 0.938], ["Ta", 0.249, 0.0366, 0.6706], ["O", 0.1771, 0.9144, 0.6393], ["Ta", 0.1591, 0.7483, 0.7114], ["O", 0.3799, 0.0036, 0.8618], ["Ta", 0.9095, 0.6267, 0.7512], ["Ta", 0.0294, 0.1991, 0.6591], ["Ta", 0.8036, 0.827, 0.9354], ["Ta", 0.1063, 0.4419, 0.8166], ["O", 0.0164, 0.0563, 0.636], ["O", 0.3355, 0.7452, 0.7224], ["O", 0.4222, 0.1754, 0.6866], ["Ta", 0.7207, 0.0933, 0.722], ["O", 0.7992, 0.1005, 0.8134], ["O", 0.8025, 0.2668, 0.7074], ["O", 0.7143, 0.5767, 0.7519], ["O", 0.5348, 0.6627, 0.8539], ["O", 0.5135, 0.3099, 0.9109], ["O", 0.4877, 0.8339, 0.9097], ["O", 0.1253, 0.7317, 0.7514], ["Ta", 0.4941, 0.9337, 0.8736], ["Ta", 0.7675, 0.2233, 0.8379], ["O", 0.5341, 0.8901, 0.8359], ["O", 0.1613, 0.3603, 0.6393], ["Ta", 0.4014, 0.1554, 0.8886], ["O", 0.217, 0.4659, 0.7396], ["O", 0.4925, 0.9965, 0.9635], ["Ta", 0.9858, 0.9636, 0.7188], ["O", 0.1139, 0.1386, 0.7377], ["O", 0.2442, 0.4409, 0.8471], ["O", 0.3334, 0.1971, 0.6406], ["O", 0.0733, 0.2079, 0.9026], ["O", 0.2224, 0.5762, 0.791], ["Ta", 0.8708, 0.4578, 0.9324], ["O", 0.6459, 0.5196, 0.685], ["Ta", 0.4926, 0.3633, 0.6668], ["O", 0.1024, 0.3031, 0.961], ["O", 0.9192, 0.6303, 0.7956], ["O", 0.8119, 0.9144, 0.8549], ["Ta", 0.4536, 0.8404, 0.6701]]}, "structure_after_r2scan": {"lattice_angstrom": [[9.567, 5.524, 0.0], [-9.567, 5.524, 0.0], [0.0, 0.0, 46.673]], "sites_fractional": [["Ga", 0.9975, 0.5003, 0.6017], ["Ga", 0.1699, 0.8381, 0.6013], ["Ga", 0.9997, 0.9989, 0.5993], ["Ga", 0.1675, 0.3321, 0.5999], ["Ga", 0.3354, 0.6678, 0.6011], ["Ga", 0.3346, 0.1659, 0.6006], ["Ga", 0.5012, 0.498, 0.6017], ["Ga", 0.6658, 0.8304, 0.6016], ["Ga", 0.5042, 0.9969, 0.6011], ["Ga", 0.6651, 0.3316, 0.6021], ["Ga", 0.8312, 0.6664, 0.6003], ["Ga", 0.8374, 0.1657, 0.6044], ["N", 0.1674, 0.6684, 0.5884], ["N", 0.3394, 0.0016, 0.5873], ["N", 0.1689, 0.1668, 0.5867], ["N", 0.3343, 0.4997, 0.588], ["N", 0.5008, 0.8301, 0.5867], ["N", 0.5007, 0.3322, 0.5871], ["N", 0.6646, 0.6652, 0.587], ["N", 0.8307, 0.9989, 0.5879], ["N", 0.6717, 0.167, 0.5893], ["N", 0.8313, 0.4986, 0.5876], ["N", 0.0005, 0.8321, 0.5873], ["N", 0.9997, 0.333, 0.5881], ["Ga", 0.1668, 0.667, 0.5461], ["Ga", 0.3346, 0.0004, 0.5456], ["Ga", 0.1676, 0.1671, 0.5452], ["Ga", 0.334, 0.5003, 0.5458], ["Ga", 0.5002, 0.8328, 0.5454], ["Ga", 0.5004, 0.3334, 0.5456], ["Ga", 0.6661, 0.6666, 0.5455], ["Ga", 0.8321, 0.0001, 0.5459], ["Ga", 0.668, 0.167, 0.5465], ["Ga", 0.8328, 0.4996, 0.5458], ["Ga", 0.0001, 0.8328, 0.5455], ["Ga", 0.9991, 0.3329, 0.5461], ["N", 0.0, 0.5, 0.5318], ["N", 0.1667, 0.8333, 0.5318], ["N", 0.0, 0.0, 0.5318], ["N", 0.1667, 0.3333, 0.5318], ["N", 0.3333, 0.6667, 0.5318], ["N", 0.3333, 0.1667, 0.5318], ["N", 0.5, 0.5, 0.5318], ["N", 0.6667, 0.8333, 0.5318], ["N", 0.5, 0.0, 0.5318], ["N", 0.6667, 0.3333, 0.5318], ["N", 0.8333, 0.6667, 0.5318], ["N", 0.8333, 0.1667, 0.5318], ["Ga", 0.0, 0.5, 0.4899], ["Ga", 0.1667, 0.8333, 0.4899], ["Ga", 0.0, 0.0, 0.4899], ["Ga", 0.1667, 0.3333, 0.4899], ["Ga", 0.3333, 0.6667, 0.4899], ["Ga", 0.3333, 0.1667, 0.4899], ["Ga", 0.5, 0.5, 0.4899], ["Ga", 0.6667, 0.8333, 0.4899], ["Ga", 0.5, 0.0, 0.4899], ["Ga", 0.6667, 0.3333, 0.4899], ["Ga", 0.8333, 0.6667, 0.4899], ["Ga", 0.8333, 0.1667, 0.4899], ["N", 0.1667, 0.6667, 0.4761], ["N", 0.3333, 1.0, 0.4761], ["N", 0.1667, 0.1667, 0.4761], ["N", 0.3333, 0.5, 0.4761], ["N", 0.5, 0.8333, 0.4761], ["N", 0.5, 0.3333, 0.4761], ["N", 0.6667, 0.6667, 0.4761], ["N", 0.8333, 1.0, 0.4761], ["N", 0.6667, 0.1667, 0.4761], ["N", 0.8333, 0.5, 0.4761], ["N", 0.0, 0.8333, 0.4761], ["N", 1.0, 0.3333, 0.4761], ["Ga", 0.1667, 0.6667, 0.4342], ["Ga", 0.3333, 1.0, 0.4342], ["Ga", 0.1667, 0.1667, 0.4342], ["Ga", 0.3333, 0.5, 0.4342], ["Ga", 0.5, 0.8333, 0.4342], ["Ga", 0.5, 0.3333, 0.4342], ["Ga", 0.6667, 0.6667, 0.4342], ["Ga", 0.8333, 1.0, 0.4342], ["Ga", 0.6667, 0.1667, 0.4342], ["Ga", 0.8333, 0.5, 0.4342], ["Ga", 0.0, 0.8333, 0.4342], ["Ga", 1.0, 0.3333, 0.4342], ["N", 0.0, 0.5, 0.4205], ["N", 0.1667, 0.8333, 0.4205], ["N", 0.0, 0.0, 0.4205], ["N", 0.1667, 0.3333, 0.4205], ["N", 0.3333, 0.6667, 0.4205], ["N", 0.3333, 0.1667, 0.4205], ["N", 0.5, 0.5, 0.4205], ["N", 0.6667, 0.8333, 0.4205], ["N", 0.5, 0.0, 0.4205], ["N", 0.6667, 0.3333, 0.4205], ["N", 0.8333, 0.6667, 0.4205], ["N", 0.8333, 0.1667, 0.4205], ["Ga", 0.0, 0.5, 0.3786], ["Ga", 0.1667, 0.8333, 0.3786], ["Ga", 0.0, 0.0, 0.3786], ["Ga", 0.1667, 0.3333, 0.3786], ["Ga", 0.3333, 0.6667, 0.3786], ["Ga", 0.3333, 0.1667, 0.3786], ["Ga", 0.5, 0.5, 0.3786], ["Ga", 0.6667, 0.8333, 0.3786], ["Ga", 0.5, 0.0, 0.3786], ["Ga", 0.6667, 0.3333, 0.3786], ["Ga", 0.8333, 0.6667, 0.3786], ["Ga", 0.8333, 0.1667, 0.3786], ["N", 0.1667, 0.6667, 0.3649], ["N", 0.3333, 1.0, 0.3649], ["N", 0.1667, 0.1667, 0.3649], ["N", 0.3333, 0.5, 0.3649], ["N", 0.5, 0.8333, 0.3649], ["N", 0.5, 0.3333, 0.3649], ["N", 0.6667, 0.6667, 0.3649], ["N", 0.8333, 1.0, 0.3649], ["N", 0.6667, 0.1667, 0.3649], ["N", 0.8333, 0.5, 0.3649], ["N", 0.0, 0.8333, 0.3649], ["N", 1.0, 0.3333, 0.3649], ["H", 0.3333, 1.0, 0.343], ["H", 0.1667, 0.1667, 0.343], ["H", 0.3333, 0.5, 0.343], ["H", 0.5, 0.8333, 0.343], ["H", 0.6667, 0.6667, 0.343], ["H", 0.6667, 0.1667, 0.343], ["H", 0.8333, 0.5, 0.343], ["H", 0.0, 0.8333, 0.343], ["H", 1.0, 0.3333, 0.343], ["Ga", 0.999, 0.5056, 0.0003], ["Ga", 0.163, 0.8357, 0.9992], ["Ga", 0.9959, 0.0008, 0.001], ["Ga", 0.1597, 0.331, 0.9995], ["Ga", 0.3338, 0.6657, 0.0007], ["Ga", 0.3293, 0.1671, 0.9996], ["Ga", 0.5022, 0.4965, 0.9993], ["Ga", 0.6624, 0.8334, 0.9988], ["Ga", 0.4965, 0.9976, 0.0025], ["Ga", 0.6741, 0.3362, 0.9974], ["Ga", 0.832, 0.6735, 0.9999], ["Ga", 0.8295, 0.1644, 0.0013], ["N", 0.1684, 0.671, 0.0132], ["N", 0.33, 0.0007, 0.0135], ["N", 0.1633, 0.1677, 0.0141], ["N", 0.332, 0.4954, 0.0122], ["N", 0.4992, 0.8321, 0.0148], ["N", 0.5018, 0.3291, 0.0126], ["N", 0.6621, 0.6671, 0.0135], ["N", 0.8291, 0.9971, 0.0143], ["N", 0.6643, 0.1672, 0.0139], ["N", 0.8316, 0.5057, 0.0132], ["N", 0.9992, 0.8361, 0.0144], ["N", 0.9955, 0.3364, 0.0137], ["Ga", 0.1671, 0.6679, 0.0553], ["Ga", 0.3322, 0.0001, 0.0554], ["Ga", 0.1662, 0.1669, 0.0556], ["Ga", 0.3334, 0.4989, 0.0549], ["Ga", 0.5007, 0.8331, 0.056], ["Ga", 0.5007, 0.3324, 0.0548], ["Ga", 0.6661, 0.6671, 0.0552], ["Ga", 0.8324, 0.999, 0.0558], ["Ga", 0.6665, 0.1676, 0.0556], ["Ga", 0.8324, 0.5006, 0.0552], ["Ga", 1.0, 0.8336, 0.0557], ["Ga", 0.9996, 0.3339, 0.0555], ["N", 0.0, 0.5, 0.0694], ["N", 0.1667, 0.8333, 0.0694], ["N", 0.0, 0.0, 0.0694], ["N", 0.1667, 0.3333, 0.0694], ["N", 0.3333, 0.6667, 0.0694], ["N", 0.3333, 0.1667, 0.0694], ["N", 0.5, 0.5, 0.0694], ["N", 0.6667, 0.8333, 0.0694], ["N", 0.5, 0.0, 0.0694], ["N", 0.6667, 0.3333, 0.0694], ["N", 0.8333, 0.6667, 0.0694], ["N", 0.8333, 0.1667, 0.0694], ["Ga", 0.0, 0.5, 0.1113], ["Ga", 0.1667, 0.8333, 0.1113], ["Ga", 0.0, 0.0, 0.1113], ["Ga", 0.1667, 0.3333, 0.1113], ["Ga", 0.3333, 0.6667, 0.1113], ["Ga", 0.3333, 0.1667, 0.1113], ["Ga", 0.5, 0.5, 0.1113], ["Ga", 0.6667, 0.8333, 0.1113], ["Ga", 0.5, 0.0, 0.1113], ["Ga", 0.6667, 0.3333, 0.1113], ["Ga", 0.8333, 0.6667, 0.1113], ["Ga", 0.8333, 0.1667, 0.1113], ["N", 0.1667, 0.6667, 0.125], ["N", 0.3333, 1.0, 0.125], ["N", 0.1667, 0.1667, 0.125], ["N", 0.3333, 0.5, 0.125], ["N", 0.5, 0.8333, 0.125], ["N", 0.5, 0.3333, 0.125], ["N", 0.6667, 0.6667, 0.125], ["N", 0.8333, 1.0, 0.125], ["N", 0.6667, 0.1667, 0.125], ["N", 0.8333, 0.5, 0.125], ["N", 0.0, 0.8333, 0.125], ["N", 1.0, 0.3333, 0.125], ["Ga", 0.1667, 0.6667, 0.1669], ["Ga", 0.3333, 1.0, 0.1669], ["Ga", 0.1667, 0.1667, 0.1669], ["Ga", 0.3333, 0.5, 0.1669], ["Ga", 0.5, 0.8333, 0.1669], ["Ga", 0.5, 0.3333, 0.1669], ["Ga", 0.6667, 0.6667, 0.1669], ["Ga", 0.8333, 1.0, 0.1669], ["Ga", 0.6667, 0.1667, 0.1669], ["Ga", 0.8333, 0.5, 0.1669], ["Ga", 0.0, 0.8333, 0.1669], ["Ga", 1.0, 0.3333, 0.1669], ["N", 0.0, 0.5, 0.1807], ["N", 0.1667, 0.8333, 0.1807], ["N", 0.0, 0.0, 0.1807], ["N", 0.1667, 0.3333, 0.1807], ["N", 0.3333, 0.6667, 0.1807], ["N", 0.3333, 0.1667, 0.1807], ["N", 0.5, 0.5, 0.1807], ["N", 0.6667, 0.8333, 0.1807], ["N", 0.5, 0.0, 0.1807], ["N", 0.6667, 0.3333, 0.1807], ["N", 0.8333, 0.6667, 0.1807], ["N", 0.8333, 0.1667, 0.1807], ["Ga", 0.0, 0.5, 0.2226], ["Ga", 0.1667, 0.8333, 0.2226], ["Ga", 0.0, 0.0, 0.2226], ["Ga", 0.1667, 0.3333, 0.2226], ["Ga", 0.3333, 0.6667, 0.2226], ["Ga", 0.3333, 0.1667, 0.2226], ["Ga", 0.5, 0.5, 0.2226], ["Ga", 0.6667, 0.8333, 0.2226], ["Ga", 0.5, 0.0, 0.2226], ["Ga", 0.6667, 0.3333, 0.2226], ["Ga", 0.8333, 0.6667, 0.2226], ["Ga", 0.8333, 0.1667, 0.2226], ["N", 0.1667, 0.6667, 0.2363], ["N", 0.3333, 1.0, 0.2363], ["N", 0.1667, 0.1667, 0.2363], ["N", 0.3333, 0.5, 0.2363], ["N", 0.5, 0.8333, 0.2363], ["N", 0.5, 0.3333, 0.2363], ["N", 0.6667, 0.6667, 0.2363], ["N", 0.8333, 1.0, 0.2363], ["N", 0.6667, 0.1667, 0.2363], ["N", 0.8333, 0.5, 0.2363], ["N", 0.0, 0.8333, 0.2363], ["N", 1.0, 0.3333, 0.2363], ["H", 0.3333, 1.0, 0.2582], ["H", 0.1667, 0.1667, 0.2582], ["H", 0.3333, 0.5, 0.2582], ["H", 0.5, 0.8333, 0.2582], ["H", 0.6667, 0.6667, 0.2582], ["H", 0.6667, 0.1667, 0.2582], ["H", 0.8333, 0.5, 0.2582], ["H", 0.0, 0.8333, 0.2582], ["H", 1.0, 0.3333, 0.2582], ["Ta", 0.976, 0.0199, 0.8788], ["Zn", 0.8335, 0.5019, 0.658], ["O", 0.4172, 0.2048, 0.8588], ["O", 0.1418, 0.0719, 0.682], ["O", 0.9307, 0.8164, 0.747], ["O", 0.9845, 0.0114, 0.9603], ["O", 0.8346, 0.002, 0.9136], ["O", 0.9332, 0.4124, 0.7521], ["O", 0.8117, 0.1307, 0.9624], ["O", 0.9094, 0.2987, 0.9184], ["O", 0.8349, 0.7252, 0.9623], ["Ta", 0.1487, 0.0118, 0.9389], ["O", 0.5332, 0.5975, 0.7562], ["Zn", 0.0138, 0.383, 0.7158], ["O", 0.1351, 0.0815, 0.8547], ["O", 0.6525, 0.8341, 0.9583], ["Zn", 0.7385, 0.7095, 0.7642], ["O", 0.508, 0.4827, 0.641], ["O", 0.9682, 0.3379, 0.8086], ["O", 0.7284, 0.3348, 0.959], ["O", 0.673, 0.1245, 0.81], ["O", 0.836, 0.3756, 0.848], ["Ta", 0.3907, 0.637, 0.7598], ["O", 0.3381, 0.6666, 0.6416], ["O", 0.7458, 0.8178, 0.7977], ["Ta", 0.7257, 0.6987, 0.8326], ["O", 0.5944, 0.9513, 0.6964], ["Ta", 0.2045, 0.7001, 0.8781], ["O", 0.412, 0.3153, 0.7469], ["O", 0.945, 0.1711, 0.8666], ["O", 0.3644, 0.6884, 0.8674], ["O", 0.6578, 0.553, 0.8028], ["Ta", 0.6761, 0.9541, 0.7985], ["O", 0.9712, 0.6099, 0.7115], ["O", 0.0973, 0.2785, 0.6975], ["Ta", 0.29, 0.2435, 0.8357], ["O", 0.7721, 0.4945, 0.9129], ["O", 0.5388, 0.0235, 0.9106], ["Ta", 0.2579, 0.2927, 0.7244], ["O", 0.0506, 0.5719, 0.9012], ["O", 0.5082, 0.8126, 0.7779], ["O", 0.5415, 0.4751, 0.9617], ["O", 0.3261, 0.8461, 0.6824], ["O", 0.4222, 0.3037, 0.8059], ["O", 0.6795, 0.6611, 0.9136], ["O", 0.667, 0.0934, 0.8654], ["Ta", 0.9546, 0.5633, 0.8352], ["O", 0.6567, 0.3372, 0.642], ["O", 0.2631, 0.0237, 0.9063], ["O", 0.8738, 0.1684, 0.6444], ["O", 0.2969, 0.7818, 0.9152], ["Zn", 0.1611, 0.5088, 0.6558], ["O", 0.5184, 0.9607, 0.6392], ["Ta", 0.5809, 0.4585, 0.9241], ["O", 0.1457, 0.8802, 0.7047], ["Zn", 0.4138, 0.5507, 0.8775], ["Zn", 0.6545, 0.1504, 0.9429], ["O", 0.9932, 0.5042, 0.6411], ["O", 0.8875, 0.0266, 0.7069], ["O", 0.8084, 0.657, 0.6394], ["Zn", 0.7923, 0.2617, 0.7772], ["O", 0.4297, 0.4378, 0.9048], ["O", 0.8304, 0.6208, 0.8479], ["O", 0.6344, 0.2889, 0.7742], ["Ta", 0.5598, 0.3995, 0.7753], ["O", 0.146, 0.871, 0.9607], ["O", 0.3725, 0.3505, 0.6911], ["O", 0.2873, 0.1549, 0.9608], ["O", 0.6463, 0.8031, 0.6412], ["O", 0.3628, 0.6808, 0.9619], ["O", 0.7402, 0.0629, 0.759], ["O", 0.1, 0.743, 0.8528], ["O", 0.0043, 0.5455, 0.9619], ["O", 0.9759, 0.8833, 0.9109], ["O", 0.1489, 0.5493, 0.695], ["O", 0.1187, 0.5303, 0.8474], ["Ta", 0.6858, 0.673, 0.6689], ["O", 0.5361, 0.6892, 0.6853], ["Ta", 0.969, 0.1799, 0.9365], ["O", 0.842, 0.7937, 0.6905], ["O", 0.1619, 0.2525, 0.8081], ["Ta", 0.4581, 0.8297, 0.9373], ["Ta", 0.2678, 0.0036, 0.6709], ["O", 0.1893, 0.8884, 0.6394], ["Ta", 0.1878, 0.7198, 0.7124], ["O", 0.3753, 0.9219, 0.8667], ["Ta", 0.9353, 0.5826, 0.7516], ["Ta", 0.0277, 0.1692, 0.6615], ["Ta", 0.7952, 0.8183, 0.9339], ["Ta", 0.1565, 0.4158, 0.8189], ["O", 0.0113, 0.0274, 0.6375], ["O", 0.3527, 0.7208, 0.7288], ["O", 0.4435, 0.1497, 0.6852], ["Ta", 0.7495, 0.0666, 0.7181], ["O", 0.8557, 0.067, 0.8166], ["O", 0.8182, 0.2431, 0.7062], ["O", 0.7446, 0.5398, 0.7522], ["O", 0.5699, 0.6186, 0.8526], ["O", 0.5289, 0.2606, 0.9148], ["O", 0.5535, 0.8037, 0.9047], ["O", 0.1376, 0.7172, 0.752], ["Ta", 0.5337, 0.898, 0.8716], ["Ta", 0.823, 0.1955, 0.8402], ["O", 0.5865, 0.8686, 0.8349], ["O", 0.1581, 0.3311, 0.6405], ["Ta", 0.436, 0.1083, 0.8901], ["O", 0.2502, 0.4395, 0.7423], ["O", 0.4958, 0.983, 0.963], ["Ta", 0.0035, 0.9332, 0.716], ["O", 0.1237, 0.1045, 0.7368], ["O", 0.2804, 0.399, 0.8502], ["O", 0.3485, 0.1764, 0.6403], ["O", 0.1021, 0.151, 0.9132], ["O", 0.2729, 0.5539, 0.7937], ["Ta", 0.9074, 0.464, 0.9287], ["O", 0.6615, 0.4962, 0.6842], ["Ta", 0.4994, 0.3309, 0.6659], ["O", 0.1072, 0.3033, 0.9615], ["O", 0.951, 0.5902, 0.7964], ["O", 0.8403, 0.8698, 0.8578], ["Ta", 0.4865, 0.8199, 0.6654]]}, "definitions": "The barrier for holes is the channel's valence edge less the insulator's, and that for electrons is the insulator's conduction edge less the channel's. By our own rule, the glass's valence edge passes over one filled level for every 20 anions, which in oxides usually puts it 0.2 to 0.7 eV under the highest, and with nitrogen can put it further. Its conduction edge passes over up to as many empty levels that are spread over fewer than ten atoms.", "run_times": ["r²SCAN and HSE06 on the channel's crystal (4 atoms): 11 s on 16 vCPUs (Intel Xeon).", "melt, quench and vibrations of the glass with PET-MAD, 6 runs (96 atoms): 1,755 to 1,874 s each on 4 vCPUs (AMD EPYC).", "r²SCAN relaxation of the glass in the DFT code, 6 runs (96 atoms): 202 to 1,377 s each on 16 vCPUs (Intel Xeon).", "levels of the glass in the DFT code, once with HSE06 and twice with dielectric-dependent PBE0, 6 runs (96 atoms): 264 to 570 s each on 16 vCPUs (Intel Xeon).", "melt and quench of the insulator on the channel with PET-MAD, 10 runs (289 atoms): 1,245 to 1,993 s each on 16 vCPUs (AMD EPYC).", "r²SCAN relaxation of the stack in the DFT code, 10 runs (379 atoms): 379 to 1,254 s each on 16 vCPUs (Intel Xeon)."]}